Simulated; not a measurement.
{"formula": "LaNiCu", "space_group": "C2/m", "property": "plasma frequency and Fermi velocity", "method": {"name": "r²SCAN", "program": "The DFT code and BoltzTraP2 26.3.1", "known_error": "In our tests on 28 metals, its plasma frequencies missed the measured ones by 13% in the median and were mostly too high, most of all in the magnets Fe and FeSn, at 1.7 and 2.6 times the measured."}, "notes": ["BoltzTraP2 interpolated the bands from 1326 irreducible k-points. The sums over the Fermi surface are at 300 K, without spin–orbit coupling. The plasma frequency is Drude's, unscreened. All electrons are taken to have one mean free path λ, which isn't calculated. Correlations that make electrons heavier are left out."], "values": {"plasma_frequency_eV": 3.56, "rms_fermi_velocity_1e5_m_per_s": 3.52, "resistivity_times_mean_free_path_1e-16_ohm_m2": 14.8, "lowest_plasma_frequency_eV": 3.21, "highest_plasma_frequency_eV": 4.06, "resistivity_times_mean_free_path_along_best_axis_1e-16_ohm_m2": 12.0, "resistivity_times_mean_free_path_along_worst_axis_1e-16_ohm_m2": 17.7}, "structure": {"cell": {"a": 10.049, "b": 3.951, "c": 6.911, "beta": 123.72}, "sites": [["La", "4i", 0.064, 0, 0.2973], ["Ni", "4i", 0.3591, 0, 0.3238], ["Cu", "4i", 0.286, 0, 0.9158]], "relaxed_in": "r²SCAN", "starting_structure": "a calculated one from the Alexandria database"}, "ground_state": {"method": "r²SCAN", "program": "dft", "energy_above_hull_meV_per_atom": 15, "magnetic_order": "none"}, "notes_on_the_results": {"notes": ["The plasma frequency is 4.06 eV along b, 3.35 at 15° from the normal to the ab plane and 3.21 at 15° from a, with a root mean square of 3.56. On their own k-mesh, these sums have 0.74 states per eV and atom at the Fermi level.", "The resistivity times λ is 12.0 × 10⁻¹⁶ Ω m² along b, 15.8 at 20° from [101] and 17.7 at 5° from [10−1], with a harmonic mean of 14.8.", "The remaining notes are on the crystal's structure and ground state.", "Another structure of this formula, one built by analogy with a form of ThNiCu, in space group Pmma, lies 8 meV per atom below the crystal."]}, "run_times": {"this_property": ["r²SCAN single point with band energies (6 atoms, 400 k-points, bands at 186 k-points): 32 s on 4 vCPUs (Intel Xeon).", "r²SCAN single point with band energies, 4 runs (6 atoms, 400 k-points): from 8 s (bands at 518 k-points) to 27 s (bands at 1,326 k-points) on 16 vCPUs, summing to 61 s.", "BoltzTraP2, band interpolation and Boltzmann transport, 3 runs (6 atoms, 5 bands): from 3 s (186 irreducible k-points) to 9 s (1,326 irreducible k-points) on 4 vCPUs (AMD EPYC), summing to 15 s.", "Together these used 19 vCPU-minutes."]}}